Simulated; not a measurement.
{"step": "CH3N* → CH2N* + H*", "face": "Mo(110)", "about": "Part of a network of reactions for the thermal atomic layer deposition of Mo on itself. The slab was cut from the crystal at rev-vdW-DF2's lattice (a = 3.149 Å), and is 6.7 Å thick, with its lowest 50% of atoms held. In rev-vdW-DF2's tests of this slab with Cl, CO and an adatom, a finer k-mesh than the energies' moved an energy of adsorption by up to 0.03 eV (1.5%), a wider cell (where the site was the same) by 0.02 eV (0.8%), and more held layers by 0.02 eV (0.9%), where the percentages are of those energies' mean size. ", "method": "Plane-wave PAW DFT in our DFT code. rev-vdW-DF2 made the structures and vibrations, from starts that learned potentials proposed, and r²SCAN+rVV10, optB88-vdW and RPBE are single points on those structures. optB88-vdW is close kin to rev-vdW-DF2, so their agreement shows little, and RPBE has no dispersion, so it binds large fragments too weakly. A star marks what is adsorbed. Each fragment is alone in its cell on a clean face, where a film that grows is crowded and rough. Energies are electronic, with no zero-point energy unless they say so. The slab is Mo64, with its lowest 32 atoms held, in a cell of 1.12 nm² by 22.5 Å, with a dipole correction. Its k-mesh is 2×2 shifted for structures and 3×3 for energies, which are extrapolated from a Gaussian smearing of 0.2 eV. Each energy had a search for lower electronic states. rev-vdW-DF2's also tested for a magnet, and the other methods have spin only where it found one. Wavenumbers are with the slab held still, so by the reduced mass the stretch of a bond to one of its atoms is too low, by up to about half where that atom is much the lighter. Reactants and products are each at their lowest found, and apart, from runs that aren't among those timed here. Atoms count as bonded within 1.22 times the sum of their covalent radii plus 0.1 Å, and hollows of different stacking aren't told apart.", "search": "The learned potential PET-MAD began 18 scans and 40 guesses with the bonds half made, and refined the lowest, which it also tried at 24 other places. Another learned potential climbed from 32 copies of the lowest tops. DFT tried 3 of the lowest paths, and a lower one may exist. Moves between sites and conformers are taken to be faster than the step. One calculator jumped between all these structures, which is the likely cause of any warning on its trajectory's energy.", "known_errors": ["Against 15 barriers of small molecules on Ru, Rh, Ir and NiAl, derived from measurements (three are those of functionals that match molecular beams, one of them RPBE), the mean absolute error was 0.41 eV (46% of the mean size) in rev-vdW-DF2, 0.50 (55%) in r²SCAN+rVV10, 0.35 (39%) in optB88-vdW and 0.16 (18%) in RPBE. On average rev-vdW-DF2 put the 7 from the gas 0.56 eV (77%) too low, the 5 splittings on the surface 0.29 eV (31%) too low and the 3 recombinations 0.28 eV (22%) too high. In rev-vdW-DF2, 29 differences between them of over 0.2 eV (0.87 on average) were 58% off, and 86% had the right sign. So rev-vdW-DF2 missed our pass mark (0.2 eV and 25%, with differences under 50% off and 85% right in sign). RPBE met it. Trends between faces are barely tested. No measured case had a halogen, a precursor or a large ligand, or was on Mo or a silicide.", "A random 162 steps were searched again on PET-MAD alone, about three times as hard and from another seed. In rev-vdW-DF2 its top was over 0.1 eV lower (about 14% of a typical barrier) in 24, and that much higher in 11. Only 10 of the lower ones were converged saddles that lead to the products, and those were at most 0.5 eV lower.", "As a test of the program alone, VASP made r²SCAN+rVV10 single points on the same structures for 1099 steps of smaller fragments without spin. Its barriers differed from our DFT code's by a mean 0.004 eV (0.6% of their mean size), and by at most 0.03."], "outcome": "The top is a saddle that was converged on DFT's forces, with a negative curvature along its mode. DFT relaxations from its two sides gave the structures before and after it. Those could stop at 0.05 eV/Å, so either may be a shelf and no true minimum.", "top_above_the_reactants_eV": {"rev-vdW-DF2": 0.48, "r²SCAN+rVV10": 0.47, "optB88-vdW": 0.54, "RPBE": 0.58, "range": "0.11 eV, 21% of their mean size (0.07 eV without RPBE)"}, "reaction_energy_eV": {"rev-vdW-DF2": -0.17, "r²SCAN+rVV10": -0.22, "optB88-vdW": -0.12, "RPBE": -0.05, "range": "0.17 eV, 121% of their mean size (0.10 eV without RPBE)", "signs": "agree"}, "rates": {"about": "By transition-state theory, at kT/h over the highest in free energy of the top and the two sides, with no tunnelling, diffusion or count of equivalent paths. Where two fragments meet, a constant is per site, and is to be multiplied by both coverages. The adsorbate's atoms vibrate harmonically on a rigid slab, with imaginary modes and those under 50 cm⁻¹ raised to that, which understates the entropy of what is loosely bound.", "°C": [200, 300, 400], "forward": {"rev-vdW-DF2_zero_point_change_to_the_top_eV": -0.13, "rev-vdW-DF2_prefactor_over_the_top_at_300_°C_per_s": "1.0e+12", "log10_rate_constant_per_s": {"rev-vdW-DF2": [8.4, 9.0, 9.5], "r²SCAN+rVV10": [8.4, 9.0, 9.5], "optB88-vdW": [7.6, 8.4, 9.0], "RPBE": [7.2, 8.1, 8.7], "range": [1.2, 0.9, 0.8], "range_without_RPBE": [0.8, 0.6, 0.5]}}, "backward": {"rev-vdW-DF2_zero_point_change_to_the_top_eV": 0.0, "rev-vdW-DF2_prefactor_over_the_top_at_300_°C_per_s": "8.4e+12", "log10_rate_constant_per_s": {"rev-vdW-DF2": [6.1, 7.3, 8.2], "r²SCAN+rVV10": [5.6, 6.9, 7.8], "optB88-vdW": [5.8, 7.1, 8.0], "RPBE": [6.1, 7.3, 8.2], "range": [0.5, 0.4, 0.4], "range_without_RPBE": [0.5, 0.4, 0.4]}}}, "in_rev-vdW-DF2": {"apart": {"CH3N*": "N to 3 Mo", "CH2N*": "C to 1 Mo; N to 3 Mo", "H*": "H to 3 Mo"}, "along_the_path": {"before": {"eV_against_the_top_on_the_structures_mesh": -0.45, "parting_C1–H4_Å": 1.1, "bonded": "N to 3 Mo"}, "top": {"eV_against_the_top_on_the_structures_mesh": 0.0, "parting_C1–H4_Å": 1.56, "bonded": "C to 1 Mo; H to 1 Mo; N to 3 Mo"}, "after": {"eV_against_the_top_on_the_structures_mesh": -0.66, "parting_C1–H4_Å": 2.82, "bonded": "C to 1 Mo; H to 3 Mo; N to 3 Mo"}}, "at_the_top": {"bonds_to_the_slab_Å": {"C1–Mo(s)": [2.33], "H4–Mo(s)": [1.81], "N5–Mo(s)": [2.07, 2.09, 2.16]}, "own_bonds_Å": {"C1–H2": 1.1, "C1–H3": 1.1, "C1–N5": 1.39}, "bader_charge_e": -1.02, "bader_charges_e": {"C1": 0.3, "H2": 0.05, "H3": 0.06, "H4": -0.16, "N5": -1.26}, "work_function_eV": {"clean": 4.84, "with_it": 4.48}, "d_band_centre_of_the_bonded_atoms_when_clean_eV": -0.21, "largest_move_of_a_slab_atom_Å": 0.14, "wavenumbers_cm-1": "942i 172 260 362 409 428 484 875 1069 1121 1181 1427 1683 2954 3033", "structure_Å": "C1 0.00 0.00 2.31; H2 0.92 -0.14 2.89; H3 -0.92 -0.10 2.90; H4 0.18 -1.43 1.69; N5 0.03 1.02 1.36; Mo(s) -0.35 -0.71 0.11; Mo(s) -1.35 1.92 0.07; Mo(s) 1.46 1.81 0.10"}}, "run_times": ["a search for a fragment's poses with the learned potential PET-MAD (69 atoms): 137 s on 16 vCPUs (AMD EPYC).", "a search for a step's saddles with the learned potential PET-MAD (69 atoms): 219 s on 16 vCPUs (AMD EPYC).", "rev-vdW-DF2 search for a saddle and its ends in our DFT code, with the learned potential PET-MAD choosing the steps (69 atoms): 521 s on 16 vCPUs (AMD EPYC).", "rev-vdW-DF2 relaxation of a slab in our DFT code (64 atoms): 29 s on 16 vCPUs (AMD EPYC).", "rev-vdW-DF2 single point on a slab in our DFT code, with a search for lower electronic states, 3 runs (64 to 69 atoms): 19 to 323 s each on 16 vCPUs (AMD EPYC).", "r²SCAN+rVV10 single point on a slab in our DFT code, with a search for lower electronic states, 2 runs (64 to 69 atoms): 112 to 123 s each on 16 vCPUs (AMD EPYC).", "optB88-vdW single point on a slab in our DFT code, with a search for lower electronic states, 2 runs (64 to 69 atoms): 37 to 58 s each on 16 vCPUs (AMD EPYC).", "RPBE single point on a slab in our DFT code, with a search for lower electronic states, 2 runs (64 to 69 atoms): 32 to 37 s each on 16 vCPUs (AMD EPYC).", "searches for saddles and their ends with a learned potential, and not DFT (69 atoms): 20 s on one shared H100.", "rev-vdW-DF2 force constants of an adsorbate by finite differences in our DFT code (69 atoms): 358 s on 16 vCPUs (AMD EPYC)."]}